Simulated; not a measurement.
{"property": "core-level binding energies and their shifts (XPS)", "surface": "Si(100)-(2×1), with one H on each dimer atom", "species": "SnCl4 (tin tetrachloride), after a reaction on the surface. It is split into Cl3Sn (bonded to the surface's Si) and Cl (bonded to the surface's Si). Within the adsorbate 1 Sn–Cl bond opened. Within the slab 1 Si–Si bond opened.", "structure_from": "r²SCAN+rVV10 in our DFT code relaxed it, after a search with a learned potential. That search was for the whole adsorbate and met this product on the way, so other products may lie lower, and the barrier to it wasn't calculated. In that functional it lies at -1.14 eV from the clean slab and the free adsorbate.", "series": ["Core levels of the products of the adsorption of the compounds MCl4 on Si(100)-(2×1), with one H on each dimer atom, changing the central atom M", "Core levels of the products of the adsorption of SnCl4 on the metals, nitrides and oxides that meet in selective deposition, changing the surface", "Core levels of the products of the adsorption of SnCl4 on Si(100), changing how the surface is ended"], "slab": "The slab was cut from the bulk crystal, with 7 atomic layers and an H-capped back. The lowest 2 layers and their H are held. Here its cell has 56 Si, 24 H, Sn and 4 Cl in all, on 1.18 nm², which makes 0.85 of the added species per nm². This is the flat monohydride, whereas a wafer that was last cleaned in HF is rougher and richer in H.", "definition": "A binding energy is the energy that takes one electron out of that atom's core shell, with the other electrons relaxed and the nuclei held, as in the main line of an X-ray photoelectron spectrum (XPS). It counts from the clean face's vacuum level, with the substrate's own lines held where they are on the clean face, as spectra are aligned in practice. A measured spectrum counts from the sample's Fermi level, and so lies several eV lower, so it's the distances between the lines here, the substrate's included, that compare with one. A shift is this line less the other, so that a positive one is a higher binding energy. Its initial-state part is the change in the depth of the shell's Kohn–Sham level without a hole, and its final-state part is the rest, which is negative where the hole is better screened. Satellites, multiplets and vibrations are left out.", "method": "Plane-wave PAW DFT in VASP 6.6.1, in r²SCAN, HSE06 and PBEsol, all on that one structure, with a cutoff of 450 eV, real-space projectors, Gaussian smearing of 0.05 eV, a shifted 2×2 mesh, and the Coulomb kernel cut off across the vacuum. The PAW files are Si_GW, H, Sn_d and Cl_GW. Each energy is the difference of two self-consistent total energies, with and without the hole (ΔSCF). The hole is spherical and has no spin, and the rest of the core is frozen. The runs have no spin. The electron leaves the slab. Our own classical correction turns the thin slab, with a hole in every cell, into a thick solid with one hole. It treats the hole as a charge in a layered dielectric (after Komsa and Pasquarello, Phys. Rev. Lett. 110, 095505, 2013), whose permittivity is the slab's own answer to a field in r²SCAN. With a hole the bands' fillings are held, with few or no empty bands, so VASP's warnings of too few bands and of their order are expected. The energy is minimised until a step gains under 3 meV, or for at most 16 steps (twice, if those still gain over 30), in PBEsol from the ground state's orbitals, and then in each other functional from the last one's. That aims at the state which grows out of the ground state, though where the hole pulls an empty level down, electrons can drift into it. HSE06 took one point of that mesh, plus r²SCAN's change from there to the whole mesh. Charges are Bader's, from critic2, and count the hole's own. They're only a rough guide to a shift, since a hole makes its atom's basin swell, and the border between two atoms of one element moves easily. So a species' gain of Bader electrons overstates what the hole draws from the slab, most of all where its atom is bonded to the surface. A bond here is a distance within about 0.4 Å of the sum of two covalent radii.", "scale": "The calculation gives only differences, so each functional is made to match one measured line of each element, which no shift depends on: Sn 3d5/2 at 484.9 eV from the Fermi level in white tin (as given by the X-Ray Data Booklet), with HSE06 made to match r²SCAN on SnMe4 gas instead; Cl 2p3/2 at 207.39 eV in HCl gas (as given by Beach, 1985); Si 2p3/2 at 107.1 eV in SiH4 gas (our estimate from the 107.3 eV that Ozaki et al., 2016 give for Si 2p, which we take for the doublet's centre). ", "known_errors": "Our lab check was on bare and ended faces of Si, Ge, diamond and SiC, small organic molecules on Si and Ge, and bare III–V faces. r²SCAN missed 31 measured shifts between two lines of one element in one sample by 0.12 eV on average, or 25% of their mean size (HSE06 by 0.12 eV and PBEsol by 0.14 eV), and by 0.6 at most, and had the right sign in 24 of the 25 of 0.2 eV or more. It missed 6 distances between lines of unlike elements by 0.17 eV on average, or 0.06% (HSE06 by 0.16 eV and PBEsol by 0.24 eV), and by 0.3 at most. In a change of those from one species or surface to another it missed by 0.23 eV, or 25% of the changes' mean size. That met our own marks. It had no case like this one, with such a species on this sort of substrate, so these values' errors may be larger. The scale of Sn is set in a metallic crystal, and carries over to other materials less well. On such scales r²SCAN's binding energies of gases were off from measurements by -0.1 to +0.1 eV for Sn, -1.2 to -0.3 eV for Ti, -1.1 to -0.3 eV for Cr, +0.3 to +0.4 eV for Fe and +0.2 to +0.9 eV for Co (at most 0.3%), and no other element was tested. A distance between such a line and another element's has that error too, and shifts between like compounds should be surer. On the molecules by which we chose the PAW files, r²SCAN's shifts differed on average from those of all-electron PySCF, whose whole core relaxes, by 0.03 eV for Sn (1%; 5 molecules; 0.17 eV in the final-state part alone), 0.09 eV for Cl (3%; 7 molecules; 0.03 eV in the final-state part alone) and 0.18 eV for Si (7%; 6 molecules; 0.11 eV in the final-state part alone). In tests on a few insulators and semiconductors, a line moved by 0.03 eV on average and 0.16 at most with the holes twice as far apart, at the same coverage (21 holes, in PBEsol); by 0.03 eV on average and 0.10 at most with a thicker slab (9 holes, in PBEsol); by 0.01 eV on average and 0.08 at most with a finer k-mesh (15 holes, in PBEsol); by 0.03 eV on average and 0.13 at most with a cutoff of 600 eV and exact projectors (9 holes, in r²SCAN). No shift of a surface species from a free molecule was checked against measurements, and such a one also has the error of the face's vacuum level. The lines are for this coverage, and include the field of the species in the other cells. In three PBEsol tests outside metals, a quarter of the coverage moved a line by 0.14 to 0.37 eV, or 14 to 27% of the species' change to the vacuum level. A line also depends on its structure: bonds 0.02 Å shorter moved one molecule's Hf 4f by 0.22 eV.", "substrate": {"about": "Its own lines are of a hole on one atom near the clean slab's middle, which is only 4 Å under its outermost atoms, moved by their initial-state shifts to the mean of that element's atoms there.", "binding_energy_eV": {"Si 2p3/2": {"r²SCAN": 103.85, "HSE06": 103.91, "PBEsol": 103.99}}, "standard_deviation_of_those_atoms'_levels_in_r²SCAN_eV": {"Si": 0.17}, "electronic_permittivity_in_the_slab's_middle_in_r²SCAN": 11.3, "change_of_the_vacuum_level_from_the_clean_face's_in_r²SCAN_eV": 1.0}, "lines": [{"line": "Sn 3d5/2", "atom": "Sn1", "which_is": "Sn in Cl3Sn, bonded to 3 Cl, and to Si of the surface", "atoms_like_it_with_itself": 1, "bond_lengths_ang": {"Cl": [2.33, 2.34, 2.34], "surface Si": [2.58]}, "height_over_the_clean_face's_outermost_heavy_atom_ang": 2.4, "binding_energy_eV": {"r²SCAN": 491.6, "HSE06": 491.68, "PBEsol": 491.33}, "shifts": [{"from": "free SnCl4's Sn bonded to 4 Cl", "eV": {"r²SCAN": -3.39, "HSE06": -3.38, "PBEsol": -3.39}, "initial-state_part_in_r²SCAN_eV": -1.46, "final-state_part_in_r²SCAN_eV": -1.93}], "in_r²SCAN": {"bader_charge_without_and_with_the_hole_e": [1.46, 1.49], "species'_gain_of_bader_electrons_with_the_hole": 0.53, "correction_for_the_hole's_images_already_included_eV": 2.85}}, {"line": "Cl 2p3/2", "atom": "Cl2", "which_is": "Cl, bonded to Si of the surface", "atoms_like_it_with_itself": 1, "bond_lengths_ang": {"surface Si": [2.06]}, "height_over_the_clean_face's_outermost_heavy_atom_ang": 1.6, "binding_energy_eV": {"r²SCAN": 203.82, "HSE06": 203.77, "PBEsol": 203.77}, "shifts": [{"from": "free SnCl4's Cl bonded to Sn", "eV": {"r²SCAN": -2.45, "HSE06": -2.51, "PBEsol": -2.5}, "initial-state_part_in_r²SCAN_eV": -0.85, "final-state_part_in_r²SCAN_eV": -1.6}], "in_r²SCAN": {"bader_charge_without_and_with_the_hole_e": [-0.75, -0.02], "species'_gain_of_bader_electrons_with_the_hole": 0.19, "correction_for_the_hole's_images_already_included_eV": 2.65}}, {"line": "Cl 2p3/2", "atom": "Cl3", "which_is": "Cl in Cl3Sn, bonded to Sn", "atoms_like_it_with_itself": 3, "bond_lengths_ang": {"Sn": [2.34]}, "height_over_the_clean_face's_outermost_heavy_atom_ang": 3.1, "binding_energy_eV": {"r²SCAN": 203.35, "HSE06": 203.34, "PBEsol": 203.32}, "shifts": [{"from": "free SnCl4's Cl bonded to Sn", "eV": {"r²SCAN": -2.93, "HSE06": -2.95, "PBEsol": -2.94}, "initial-state_part_in_r²SCAN_eV": -1.29, "final-state_part_in_r²SCAN_eV": -1.64}], "in_r²SCAN": {"bader_charge_without_and_with_the_hole_e": [-0.56, 0.09], "species'_gain_of_bader_electrons_with_the_hole": 0.32, "range_of_the_like_atoms'_initial-state_shifts_from_this_one_eV": [-0.11, 0.0], "correction_for_the_hole's_images_already_included_eV": 2.96}}, {"line": "Si 2p3/2", "atom": "Si4", "which_is": "surface Si bonded to H and 2 Si, and to Cl of the species", "atoms_like_it_with_itself": 1, "bond_lengths_ang": {"H": [1.49], "Si": [2.33, 2.34], "species Cl": [2.06]}, "height_over_the_clean_face's_outermost_heavy_atom_ang": 0.0, "binding_energy_eV": {"r²SCAN": 104.96, "HSE06": 105.02, "PBEsol": 104.94}, "shifts": [{"from": "the substrate's own line", "eV": {"r²SCAN": 1.11, "HSE06": 1.11, "PBEsol": 0.95}, "initial-state_part_in_r²SCAN_eV": 0.65, "final-state_part_in_r²SCAN_eV": 0.46}], "in_r²SCAN": {"bader_charge_without_and_with_the_hole_e": [1.14, 0.2], "correction_for_the_hole's_images_already_included_eV": 2.51}}, {"line": "Si 2p3/2", "atom": "Si5", "which_is": "surface Si bonded to H and 2 Si, and to Sn of the species", "atoms_like_it_with_itself": 1, "bond_lengths_ang": {"H": [1.5], "Si": [2.35, 2.35], "species Sn": [2.58]}, "height_over_the_clean_face's_outermost_heavy_atom_ang": 0.0, "binding_energy_eV": {"r²SCAN": 104.4, "HSE06": 104.49, "PBEsol": 104.48}, "shifts": [{"from": "the substrate's own line", "eV": {"r²SCAN": 0.56, "HSE06": 0.58, "PBEsol": 0.49}, "initial-state_part_in_r²SCAN_eV": 0.36, "final-state_part_in_r²SCAN_eV": 0.2}], "in_r²SCAN": {"bader_charge_without_and_with_the_hole_e": [0.45, -0.54], "correction_for_the_hole's_images_already_included_eV": 2.6}}], "agreement_of_the_functionals": {"shifts_whose_sign_they_agree_on": 5, "shifts_whose_sign_they_disagree_on": 0, "their_mean_span": "0.07 eV, or 3% of the shifts' mean size"}, "clean_face's_top_atoms'_binding_energies_in_r²SCAN_eV": ["Si bonded to H and 3 Si, 0.0 Å deep: 104.12", "Si bonded to 4 Si, 1.2 Å deep: 103.87"], "structure": {"about": "In Å, with z along the outward normal. The atoms with lines are numbered, and the rest of the species and the slab's nearest atoms follow.", "cell_ang": [[10.872, 0.0, 0.0], [0.0, 10.872, 0.0], [0.0, 0.0, 23.0]], "atoms": ["Sn1 0.00 0.00 0.00", "Cl2 -3.20 3.20 -0.88", "Cl3 0.37 2.23 0.60", "Si4 -2.23 2.23 -2.42", "Si5 0.60 -0.60 -2.44", "Cl 1.27 -1.26 1.50", "Cl -2.22 -0.38 0.62", "H -1.28 1.27 -1.80", "H 1.64 -1.64 -2.16", "Si -3.71 0.93 -3.68", "Si -0.93 3.70 -3.68", "Si -1.07 -1.72 -3.66", "Si 1.71 1.07 -3.66", "H -5.26 5.26 -1.05", "H -2.50 -3.02 -1.04", "H 3.01 2.49 -1.04", "H 0.49 4.99 -1.05", "H -4.99 -0.49 -1.05", "Si 3.12 -0.35 -4.95", "Si 0.35 -3.12 -4.95"]}, "run_times": ["the ground state of a slab in VASP, in PBEsol and then r²SCAN, with its answer to a field (85 atoms): 551 s on 16 vCPUs (AMD EPYC).", "the ground state of a slab in VASP, in PBEsol and then r²SCAN and then HSE06 (85 atoms): 673 s on 16 vCPUs (AMD EPYC).", "a core hole of a slab in VASP, in PBEsol and then r²SCAN, 5 runs (85 atoms): 199 to 327 s each on 16 vCPUs (AMD EPYC, Intel Xeon).", "a core hole of a slab in VASP, in PBEsol and then r²SCAN and then HSE06, 5 runs (85 atoms): 329 to 614 s each on 16 vCPUs (AMD EPYC, Intel Xeon)."]}